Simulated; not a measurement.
{"material": "amorphous Ge₃₀Sb₈Se₃₅Te₂₇", "family": "selector and phase-change alloys", "design": {"base": "Se", "second": "Ge", "second_percent": 30, "third": "Te", "third_percent": 27, "fourth": "Sb", "fourth_percent": 8}, "nominal_atomic_percent": {"Ge": 30.0, "Sb": 8.0, "Se": 35.0, "Te": 27.0}, "method": "One cell of this glass, which learned potentials quenched from the melt and DFT then relaxed. One cell's values scatter about the glass's. The melts were cooled under a load, which was chosen to bring six trial glasses near their measured densities. So fast a quench leaves more disorder than a real glass has, and the composition may really crystallise or unmix. VASP then calculated the cells in r²SCAN+rVV10 at one k-point, without spin. A cell counts as relaxed if no force is over 0.15 eV/Å. A learned potential proposes how the ions follow a strain or a field, and directions in which it slides are pinned. That can leave one cell's modulus a fifth too high. The moduli are Voigt's averages, an upper bound. Neighbours are counted within 0.4 Å of the sum of their covalent radii but not across four-membered rings, and their means are over the atoms. The mean bond length averages each kind of bond's median. The formation energy is from the elements' crystals and molecules, whose runs had their own cutoff and k-meshes, with no correction. The electrons' responses are plain r²SCAN's. The spectrum is of independent electrons on a finer mesh, with the empty bands raised by HSE06's shift. Tauc's line is fitted where α is 100,000 to 400,000 per cm. The index is at 1550 nm, from that spectrum alone. The index leaves out the defects' absorption, below the Tauc gap or under 0.25 eV in r²SCAN. A nearly gapless cell's index can be a fifth from the others'.", "check_against_measurements": {"summary": "Against measurements on chalcogenide films and glasses, this method's mean error, and its root-mean-square error in a change, were: density 3% low and 4% (32 cases, and 1 with no value); Young's modulus 14% low and 20% (32 cases); index 7% high and 11% (18 cases); dielectric constant κ 4% high and 24% (8 cases, and 2 with no value); Tauc gap 22% low and 29% (27 cases). Over amorphous materials of all sorts, they were 1% high and 2% for 50 bond lengths, and 1% high and 13% for 53 coordination numbers. Between like materials the Tauc gap did no better than predicting no change. There were too few cases to judge dielectric constant κ. No formation energy or thermal conductivity was compared.", "properties": {"density": {"bar": "met", "least_change_taken_as_resolved": "10%"}, "Young's modulus": {"bar": "missed, with an error in a change of 20%, against a bar of 13% and 44% for predicting no change", "least_change_taken_as_resolved": "22%"}, "refractive index": {"bar": "missed, with an error in a change of 11%, against a bar of 3.5% and 22% for predicting no change", "least_change_taken_as_resolved": "13%"}, "mean bond length": {"bar": "missed, with an error in a change of 2.7% among films, against a bar of 2% and 22% for predicting no change", "least_change_taken_as_resolved": "4%"}, "mean coordination number": {"bar": "missed, with an error in a change of 13% (15% among films), against a bar of 10% and 69% for predicting no change", "least_change_taken_as_resolved": "17%"}}, "failed": {"Tauc gap, between like materials": "an error in a change of 29%, against a bar of 9% and 24% for predicting no change"}}, "atoms_in_the_cell": {"Ge": 30, "Sb": 8, "Se": 35, "Te": 27}, "density_g_per_cm3": 4.937, "youngs_modulus_gpa": 20.958, "mean_coordination": 2.72, "mean_bond_length_angstrom": 2.567, "formation_energy_ev_per_atom": -0.091, "static_dielectric_constant": 21.081, "refractive_index": 3.374, "tauc_gap_ev": 1.026, "bulk_modulus_gpa": 15.13, "shear_modulus_gpa": 8.257, "electronic_dielectric_constant": 10.246, "hse06_gap_between_levels_at_gamma_ev": 1.1, "failures": [], "structure_from_the_learned_potential": {"cubic_cell_side_angstrom": 14.542, "positions_angstrom": {"Ge": [[0.839, 12.35, 11.21], [7.84, 0.34, 8.153], [0.217, 2.118, 11.221], [11.097, 1.987, 0.082], [11.719, 2.319, 3.771], [13.093, 13.27, 3.485], [9.744, 5.24, 5.529], [5.857, 8.711, 13.516], [10.164, 8.926, 9.367], [3.285, 5.218, 0.014], [3.873, 14.179, 11.403], [1.387, 2.759, 5.003], [13.084, 9.192, 11.982], [9.572, 6.468, 7.73], [14.332, 4.404, 13.979], [2.425, 6.679, 6.877], [13.892, 9.533, 3.832], [13.772, 13.53, 5.839], [4.614, 3.013, 3.699], [1.489, 11.68, 1.798], [7.02, 7.414, 10.434], [6.898, 0.375, 12.265], [6.672, 3.116, 7.032], [13.642, 5.89, 11.062], [8.279, 9.84, 2.19], [1.444, 0.17, 8.619], [9.168, 0.941, 11.505], [0.119, 3.7, 7.79], [1.085, 10.459, 14.148], [4.756, 8.586, 7.579]], "Sb": [[6.593, 2.75, 0.577], [13.617, 5.712, 5.289], [4.844, 10.412, 2.423], [7.668, 5.825, 2.421], [5.646, 12.23, 6.635], [2.273, 8.365, 11.374], [11.454, 11.547, 6.953], [12.824, 5.907, 2.515]], "Se": [[3.098, 13.155, 9.359], [10.459, 3.319, 1.974], [13.789, 8.226, 1.886], [5.921, 9.783, 5.904], [2.45, 9.041, 7.243], [11.709, 14.157, 6.871], [6.568, 1.859, 2.994], [7.058, 8.168, 3.412], [3.631, 12.582, 1.549], [11.051, 0.021, 3.387], [8.809, 8.754, 11.302], [10.992, 3.209, 5.877], [1.505, 10.57, 3.893], [5.859, 12.871, 11.653], [7.759, 5.611, 9.049], [6.769, 10.964, 0.732], [7.029, 0.255, 0.05], [1.171, 4.882, 1.293], [5.736, 1.19, 8.828], [14.084, 11.451, 6.864], [7.46, 5.01, 5.149], [1.216, 4.683, 12.122], [2.677, 1.861, 3.013], [5.511, 9.196, 9.731], [12.133, 11.109, 3.249], [0.154, 13.687, 1.8], [4.747, 6.26, 7.151], [0.939, 5.906, 8.55], [11.513, 6.966, 9.1], [9.639, 1.447, 9.249], [8.998, 8.764, 7.3], [14.0, 2.553, 3.309], [7.82, 1.17, 5.968], [4.362, 3.016, 6.031], [0.557, 8.179, 13.436]], "Te": [[6.54, 12.85, 4.001], [2.234, 2.552, 9.15], [4.995, 2.121, 11.49], [3.84, 8.273, 0.709], [11.427, 11.131, 9.771], [0.191, 9.58, 9.894], [3.114, 10.829, 12.536], [1.613, 14.54, 5.994], [13.762, 14.251, 9.849], [10.375, 6.934, 3.592], [12.221, 5.771, 13.473], [9.728, 3.142, 12.74], [8.036, 12.293, 8.136], [13.501, 11.659, 13.226], [13.361, 8.402, 6.082], [1.74, 5.965, 4.476], [5.694, 6.113, 12.25], [10.131, 8.833, 0.726], [10.55, 13.444, 12.251], [3.876, 2.41, 14.278], [8.99, 11.615, 3.985], [10.664, 13.988, 0.439], [1.897, 14.298, 13.01], [8.085, 7.138, 14.202], [12.789, 3.579, 9.839], [4.669, 5.402, 2.509], [13.638, 1.872, 14.037]]}}, "structure_relaxed_by_dft": {"cubic_cell_side_angstrom": 14.657, "positions_angstrom": {"Ge": [[0.93, 12.478, 11.276], [7.863, 0.351, 8.198], [0.201, 2.291, 11.221], [11.283, 2.076, 0.076], [11.87, 2.338, 3.799], [13.283, 13.401, 3.534], [9.854, 5.271, 5.529], [5.842, 8.891, 13.644], [10.237, 8.907, 9.425], [3.347, 5.246, 0.072], [3.915, 14.257, 11.609], [1.475, 2.844, 5.001], [13.163, 9.36, 12.092], [9.627, 6.439, 7.763], [14.481, 4.562, 14.02], [2.402, 6.678, 6.971], [13.983, 9.639, 3.871], [13.958, 13.585, 5.899], [4.696, 2.995, 3.712], [1.494, 11.787, 1.781], [7.118, 7.41, 10.512], [6.953, 0.478, 12.313], [6.733, 3.137, 7.091], [13.674, 5.975, 11.08], [8.301, 9.851, 2.237], [1.509, 0.249, 8.743], [9.229, 1.045, 11.589], [0.084, 3.688, 7.836], [1.093, 10.629, 14.211], [4.799, 8.558, 7.694]], "Sb": [[6.622, 2.744, 0.603], [13.696, 5.741, 5.299], [4.833, 10.446, 2.466], [7.768, 5.841, 2.429], [5.655, 12.21, 6.752], [2.222, 8.412, 11.501], [11.614, 11.576, 7.012], [12.878, 5.995, 2.524]], "Se": [[3.18, 13.346, 9.502], [10.615, 3.368, 2.012], [13.925, 8.29, 1.945], [5.957, 9.766, 6.012], [2.487, 9.037, 7.378], [11.883, 14.191, 6.922], [6.615, 1.791, 3.004], [7.068, 8.169, 3.419], [3.674, 12.619, 1.53], [11.229, 0.041, 3.425], [8.961, 8.663, 11.422], [11.12, 3.226, 5.91], [1.485, 10.707, 3.899], [5.964, 13.033, 11.766], [7.761, 5.619, 9.059], [6.776, 10.997, 0.786], [7.083, 0.289, 14.653], [1.154, 5.022, 1.26], [5.816, 1.288, 8.901], [14.245, 11.49, 6.913], [7.558, 4.981, 5.074], [1.206, 4.898, 12.133], [2.711, 1.944, 2.983], [5.624, 9.218, 9.811], [12.264, 11.252, 3.321], [0.185, 13.806, 1.778], [4.727, 6.213, 7.282], [0.803, 5.965, 8.547], [11.594, 6.929, 9.125], [9.706, 1.407, 9.302], [9.085, 8.754, 7.343], [14.141, 2.58, 3.339], [7.917, 1.202, 6.021], [4.433, 2.866, 6.045], [0.539, 8.331, 13.579]], "Te": [[6.562, 12.884, 4.132], [2.274, 2.677, 9.196], [4.911, 2.164, 11.693], [3.862, 8.31, 0.746], [11.493, 11.121, 9.845], [0.167, 9.589, 9.999], [3.17, 10.9, 12.604], [1.62, 0.046, 6.118], [13.939, 14.484, 9.984], [10.41, 7.054, 3.592], [12.35, 5.942, 13.562], [9.853, 3.225, 12.867], [8.073, 12.415, 8.223], [13.648, 11.862, 13.258], [13.413, 8.428, 6.085], [1.735, 6.002, 4.544], [5.71, 6.21, 12.368], [10.13, 8.843, 0.762], [10.513, 13.615, 12.38], [3.866, 2.382, 14.438], [8.999, 11.649, 4.025], [10.766, 14.205, 0.44], [1.905, 14.295, 13.192], [7.954, 7.142, 14.242], [12.834, 3.628, 9.877], [4.727, 5.375, 2.545], [13.806, 1.991, 14.036]]}}, "run_times": ["melt and quench on a learned NEP in LAMMPS, and an anneal on PET-MAD-S 1.6, 6 runs (100 atoms): 1,046 to 1,083 s each on 4 vCPUs (AMD EPYC).", "r²SCAN+rVV10 relaxation in VASP, 6 runs (100 atoms): 507 to 1,237 s each on 16 vCPUs (AMD EPYC, Intel Xeon).", "r²SCAN response to a field in VASP, 4 runs (100 atoms): 1,063 to 3,052 s each on 16 vCPUs (AMD EPYC, Intel Xeon).", "r²SCAN+rVV10 force constants in VASP, 4 runs (100 atoms): 434 to 677 s each on 16 vCPUs (AMD EPYC, Intel Xeon).", "r²SCAN+rVV10 elastic constants in VASP, 6 runs (100 atoms): 702 to 1,998 s each on 16 vCPUs (AMD EPYC, Intel Xeon).", "HSE06 levels in VASP, 4 runs (100 atoms): 162 to 275 s each on 16 vCPUs (AMD EPYC, Intel Xeon).", "r²SCAN optical spectrum in VASP, 4 runs (100 atoms): 510 to 603 s each on 16 vCPUs (AMD EPYC, Intel Xeon)."]}